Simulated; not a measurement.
{"formula": "CaYCo4Ge4", "space_group": "P4/mmm", "property": "plasma frequency and Fermi velocity", "method": {"name": "r²SCAN", "program": "The DFT code and BoltzTraP2 26.3.1", "known_error": "In our tests on 28 metals, its plasma frequencies missed the measured ones by 13% in the median and were mostly too high, most of all in the magnets Fe and FeSn, at 1.7 and 2.6 times the measured."}, "notes": ["BoltzTraP2 interpolated the bands from 567 irreducible k-points. The sums over the Fermi surface are at 300 K, without spin–orbit coupling. The plasma frequency is Drude's, unscreened. All electrons are taken to have one mean free path λ, which isn't calculated. Correlations that make electrons heavier are left out.", "These are the figures of the magnetic order that is given, and can change much with that order.", "The remaining notes are on the crystal's structure and ground state.", "r²SCAN puts the magnetic metals Cr, Fe and Co too low in energy beside many of their compounds, so one that has been made can seem unstable, most of all where that element is among its competing phases."], "caution": "The crystal's structure or ground state is in some doubt; see the notes after the results.", "values": {"plasma_frequency_eV": 3.2, "rms_fermi_velocity_1e5_m_per_s": 4.0, "resistivity_times_mean_free_path_1e-16_ohm_m2": 20.2, "lowest_plasma_frequency_eV": 3.15, "highest_plasma_frequency_eV": 3.22, "resistivity_times_mean_free_path_along_best_axis_1e-16_ohm_m2": 19.8, "resistivity_times_mean_free_path_along_worst_axis_1e-16_ohm_m2": 21.0}, "structure": {"cell": {"a": 3.957, "c": 10.155}, "sites": [["Ca", "1a", 0, 0, 0], ["Y", "1d", 0.5, 0.5, 0.5], ["Co", "4i", 0, 0.5, 0.2535], ["Ge", "2g", 0, 0, 0.3728], ["Ge", "2h", 0.5, 0.5, 0.1316]], "relaxed_in": "r²SCAN", "starting_structure": "a guess, made by putting other elements into a structure that a learned potential had relaxed, and scaling its cell"}, "ground_state": {"method": "r²SCAN", "program": "dft", "energy_above_hull_meV_per_atom": 6, "magnetic_order": "antiferromagnetic"}, "notes_on_the_results": {"notes": ["The plasma frequency is 3.22 eV in the ab plane and 3.15 along c, with a root mean square of 3.20. On their own k-mesh, these sums have 0.39 states per eV and atom at the Fermi level.", "The resistivity times λ is 19.8 × 10⁻¹⁶ Ω m² in the ab plane and 21.0 along c, with a harmonic mean of 20.2.", "The remaining notes are on the crystal's structure and ground state.", "DFT often gives a metal weak moments that the real one lacks, so this one's may not be real."]}, "run_times": {"this_property": ["r²SCAN single point with band energies, 5 runs (10 atoms, 588 k-points, spin-polarised): from 22 s (bands at 98 k-points) to 54 s (bands at 320 k-points) on 16 vCPUs, summing to 3.7 min.", "BoltzTraP2, band interpolation and Boltzmann transport, 3 runs (10 atoms, 12 bands): from 3 s (98 irreducible k-points) to 5 s (567 irreducible k-points) on 4 vCPUs (AMD EPYC), summing to 11 s.", "Together these used 60 vCPU-minutes."]}}